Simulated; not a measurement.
{"formula": "RhIr2Cu", "space_group": "P4mm", "property": "Bader charges", "method": {"name": "r²SCAN, with Bader's analysis of the density", "program": "our DFT code", "known_error": "In our tests on over 100 crystals, our DFT code's and VASP's mean charges of an element differed by 0.01 e in the median, and by about 0.3 e at most, in perchlorates, where our DFT code's match a calculation with all the electrons."}, "notes": ["Sites are numbered by element in the order of the structure's list, and are given only where an element's atoms differ by 0.05 e or more.", "A Bader charge is not an oxidation state: in a salt it's usually smaller, and in an alloy it also counts how the atoms share the space.", "Our own script averages the atoms' charges, and gives any maximum of the density on a bond between two like atoms of a non-metal or metalloid to those atoms.", "Electrons between the atoms, as in an electride, count as an atom's unless the density has a maximum there.", "The values leave out spin–orbit coupling."], "values": {"mean_charges_e": {"Rh": -0.07, "Ir": -0.07, "Cu": 0.22}, "charges_of_unlike_sites_e": {"Ir1": -0.17, "Ir2": 0.02}, "mean_basin_volumes_Å3": {"Rh": 14.1, "Ir": 14.6, "Cu": 10.5}}, "structure": {"cell": {"a": 2.715, "c": 7.318}, "sites": [["Rh", "1a", 0, 0, 0], ["Ir", "1a", 0, 0, 0.4914], ["Ir", "1b", 0.5, 0.5, 0.7446], ["Cu", "1b", 0.5, 0.5, 0.2448]], "relaxed_in": "r²SCAN", "starting_structure": "a calculated one from the Alexandria database"}, "ground_state": {"method": "r²SCAN", "program": "our DFT code", "energy_above_hull_meV_per_atom": 52, "magnetic_order": "none"}, "run_times": {"this_property": ["Our DFT code, r²SCAN single point with Bader charges (4 atoms, 3,888 k-points): 40 s on 4 vCPUs (Intel Xeon)."]}}